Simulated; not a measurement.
{"formula": "Fe2Pd2Pt", "space_group": "Immm", "property": "relaxed structure and formation energy", "method": {"name": "r²SCAN", "program": "dft", "known_error": "On magnetic metals in our tests, it missed measured formation enthalpies by 0.08 eV per atom and volumes by 2% on average. Its competing phases and elements may have used any of our builds. Put on one zero, their energies agreed within 0.13 meV per atom in nine of ten, but about one magnetic run in fifty ended in another state."}, "notes": ["A learned potential took the relaxation's first steps, and DFT finished it. No distortion of lower symmetry was looked for, except any that an order of spins or orbitals brings, so the crystal may be unstable against one.", "The values with spin–orbit coupling rest on a further run, with no atom moved and the spins started along c. All the others leave it out.", "The hull is built from a list of measured and predicted phases of these elements, in the same method. Most of those were relaxed by a learned potential and then loosely by DFT, which in a few left the potential's cell as it was.", "In our tests the cohesive energies of 22 transition metals missed by 0.4 eV per atom on average, and a compound carries its elements' errors in proportion.", "The states at the Fermi level are averaged over about 0.1 eV.", "The formation energy is relative to ferromagnetic bcc Fe, fcc Pd (ferromagnetic in r²SCAN, unlike the real metal; the moments lower that metal by about 10 meV per Pd atom) and fcc Pt.", "Our list of phases has no other structure of this formula, so none was compared.", "r²SCAN puts the magnetic metals Cr, Fe and Co too low in energy beside many of their compounds, so one that has been made can seem unstable, most of all where that element is among its competing phases. In our tests, the formation energies of CoSb, Co₂P, Zr₂Co, HfCo₂, FeGe, FeSi and Cr₃Si lay about 0.1 to 0.2 eV per atom above measured ones, but those of Pt's alloys with Cr or Fe (CrPt₃, FePt, FePt₃ and Fe₃Pt) lay about as far below.", "r²SCAN can give a metal moments that are too large, or that the real one lacks, and can choose the wrong order."], "structure": {"cell": {"a": 2.747, "b": 3.642, "c": 14.084}, "sites": [["Fe", "4i", 0, 0, 0.3977], ["Pd", "4i", 0, 0, 0.1954], ["Pt", "2a", 0, 0, 0]], "relaxed_in": "r²SCAN", "before_relaxation": {"source": "a calculated one from the Alexandria database", "space_group": "Immm", "cell": {"a": 2.741, "b": 3.747, "c": 13.902}, "sites": [["Fe", "4i", 0, 0, 0.3997], ["Pd", "4i", 0, 0, 0.1962], ["Pt", "2a", 0, 0, 0]]}}, "values": {"formation_energy_eV_per_atom": -0.22, "energy_above_hull_meV_per_atom": 13, "cohesive_energy_eV_per_atom": 4.86, "band_gap_eV": 0.0, "states_at_fermi_level_per_eV_per_atom": 0.62, "unenhanced_sommerfeld_coefficient_mJ_per_K2_per_mol_of_atoms": 1.47, "density_g_per_cm3": 12.25, "volume_Å3_per_atom": 14.09, "magnetic_order": "ferromagnetic", "kind_of_order_is_decided_in_this_method": true, "net_moment_μB_per_formula_unit": 7.55, "formation_energy_with_spin_orbit_eV_per_atom": -0.213, "band_gap_with_spin_orbit_eV": 0.0, "states_at_fermi_level_with_spin_orbit_per_eV_per_atom": 0.63, "dimensions_of_bonding": 3, "is_polar": false, "nearest_neighbours_Å": {"Fe–Pd": 2.63, "Fe–Pt": 2.7}, "neighbours": {"Fe": "5 Pd (4 at 2.63 and 1 at 2.85 Å), 4 Pt at 2.70 Å and 3 Fe (2 at 2.75 and 1 at 2.88 Å) [cuboctahedron]", "Pd": "5 Fe (4 at 2.63 and 1 at 2.85 Å), 6 Pd at 2.75 Å and 1 Pt at 2.75 Å [cuboctahedron]", "Pt": "8 Fe at 2.70 Å, 2 Pt at 2.75 Å and 2 Pd at 2.75 Å [cuboctahedron]"}, "lowest_mixture_of_other_formulas": [{"formula": "FePd2", "space_group": "I4/mmm", "share_of_atoms": 0.6, "formation_energy_eV_per_atom": -0.161, "structure_is_from": "Alexandria"}, {"formula": "FePt", "space_group": "P4/mmm", "share_of_atoms": 0.4, "formation_energy_eV_per_atom": -0.341, "structure_is_from": "the Materials Project"}], "energy_above_that_mixture_meV_per_atom": 13}, "run_times": {"relaxation_and_ground_state": ["The learned potential PET-OMat, first guess at the structure, which DFT may not use (5 atoms): 8 s on 4 vCPUs (Intel Xeon).", "r²SCAN single point, 10 runs: from 10 s (5 atoms, 120 k-points, spin-polarised) to 43 s (10 atoms, 320 k-points, spin-polarised, light settings) on 4 vCPUs (AMD EPYC), summing to 3.9 min.", "r²SCAN single point, 9 runs (spin-polarised): from 11 s (10 atoms, 400 k-points, light settings) to 24 s (10 atoms, 648 k-points) on 16 vCPUs (AMD EPYC), summing to 2.5 min.", "r²SCAN relaxation, 4 runs (spin-polarised): from 13 s (5 atoms, 560 k-points, 7 steps) to 34 s (10 atoms, 648 k-points, 5 steps) on 16 vCPUs (AMD EPYC), summing to 83 s.", "r²SCAN single point with band energies (5 atoms, 1,296 k-points, bands at 535 k-points, spin-polarised): 20 s on 16 vCPUs (AMD EPYC).", "r²SCAN single point with density of states (5 atoms, 288 k-points, 2,304-point k-mesh for the density of states, spin-polarised): 14 s on 16 vCPUs (AMD EPYC).", "r²SCAN+SOC single point with density of states (5 atoms, 288 k-points, 2,304-point k-mesh for the density of states): 26 s on 16 vCPUs (AMD EPYC).", "Together these used 94 vCPU-minutes."]}}